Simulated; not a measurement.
{"formula": "Ca3P2", "space_group": "C2/m", "property": "electronic permittivity and Born charges", "method": {"name": "HSE06 perturbation theory, with the ions held, on the structure from r²SCAN+rVV10", "program": "dft", "known_error": "In our tests of HSE06 on 19 crystals without moments, the electronic permittivity was typically 2% from the measured one, and at worst 35% too low."}, "notes": ["The indices and the reflectance, at normal incidence, hold well below the gap and above the vibrations, and the polarisability is by Clausius and Mossotti's relation. A single permittivity is a mean over directions, and the single index and the reflectance follow from the mean electronic permittivity. The principal indices are listed lowest first, and the birefringence is their spread.", "Tensors have x along a and y in the plane of a and b, and a Born tensor is that of the atom at its site's listed position, with a row for each direction of the field. An element's sites are numbered in the structure's order.", "The structure's stability wasn't tested in HSE06.", "The remaining notes are on the crystal's structure and ground state.", "The gap in r²SCAN+rVV10 is typically 20 to 30% too narrow, by our tests."], "caution": "Some of these results are doubtful; see the notes after them.", "values": {"electronic_permittivity": 6.12, "refractive_index": 2.47, "principal_refractive_indices": [2.442, 2.468, 2.514], "birefringence": 0.072, "reflectance_below_the_gap": 0.18, "electronic_polarisability_Å3_per_formula_unit": 20.3, "electronic_permittivity_tensor": [[6.26, 0, -0.1], [0, 5.96, 0], [-0.1, 0, 6.15]], "born_charges_e": [{"site": "Ca1", "mean": 2.19, "tensor": [[1.97, 0, 0.12], [0, 2.31, 0], [0.23, 0, 2.29]]}, {"site": "Ca2", "mean": 1.92, "tensor": [[2.0, 0, -0.31], [0, 1.84, 0], [-0.17, 0, 1.93]]}, {"site": "Ca3", "mean": 1.98, "tensor": [[2.26, 0, 0.01], [0, 1.69, 0], [0, 0, 1.98]]}, {"site": "Ca4", "mean": 1.88, "tensor": [[2.07, 0, -0.03], [0, 1.79, 0], [-0.1, 0, 1.77]]}, {"site": "Ca5", "mean": 2.08, "tensor": [[1.7, 0, 0.27], [0, 2.45, 0], [0.22, 0, 2.09]]}, {"site": "P1", "mean": -2.98, "tensor": [[-3.11, 0, 0.09], [0, -2.9, 0], [-0.08, 0, -2.91]]}, {"site": "P2", "mean": -3.0, "tensor": [[-2.9, 0, 0.06], [0, -3.06, 0], [0.15, 0, -3.04]]}, {"site": "P3", "mean": -2.98, "tensor": [[-3.01, 0, -0.14], [0, -2.96, 0], [-0.15, 0, -2.96]]}]}, "structure": {"cell": {"a": 16.991, "b": 4.459, "c": 10.763, "beta": 98.31}, "sites": [["Ca", "2a", 0, 0, 0], ["Ca", "4i", 0.0278, 0, 0.6596], ["Ca", "4i", 0.2945, 0, 0.3728], ["Ca", "4i", 0.3265, 0, 0.0271], ["Ca", "4i", 0.3705, 0, 0.712], ["P", "4i", 0.1395, 0, 0.4831], ["P", "4i", 0.182, 0, 0.1369], ["P", "4i", 0.4666, 0, 0.186]], "relaxed_in": "r²SCAN+rVV10", "starting_structure": "a calculated one from the Open Quantum Materials Database"}, "ground_state": {"method": "r²SCAN+rVV10", "program": "dft", "energy_above_hull_meV_per_atom": 0, "magnetic_order": "none"}, "notes_on_the_results": {"notes": ["Those differ slightly, which adds to the error of any difference between the runs, and can by itself fail a check.", "The field's k-mesh was a little too coarse. So HSE06's response is corrected by two thirds of the change that r²SCAN shows from that mesh to a converged one, since HSE06's electronic permittivity changed by about that share in our tests. Uncorrected, the mean electronic permittivity is 6.04."]}, "run_times": {"this_property": ["HSE06 single point (15 atoms, 15 k-points): 13 s on 16 vCPUs (AMD EPYC).", "HSE06 DFPT permittivity and Born charges with their ground state (15 atoms, 15 k-points): 12 min on 32 vCPUs (AMD EPYC).", "r²SCAN DFPT permittivity and Born charges with their ground state (15 atoms, 15 k-points): 41 s on 16 vCPUs (AMD EPYC).", "r²SCAN DFPT permittivity and Born charges with their ground state (15 atoms, 48 k-points, further k-points of its own for the field's response): 29 s on 16 vCPUs (AMD EPYC).", "Together these used 6.8 vCPU-hours."]}}